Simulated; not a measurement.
{"formula": "Pt3In", "space_group": "Pm-3m", "property": "surface energy and work function", "of": {"face": "(1 0 0)", "terminations": ["PtIn, with 2 Pt at 2.01 Å beneath it as cut", "2 Pt, with PtIn at 2.01 Å beneath it as cut"]}, "method": {"name": "r²SCAN on a slab", "program": "dft", "known_error": "In our r²SCAN tests, work functions were 0.2 eV too low on average and up to 0.7 (37 faces of 16 crystals), and five elements' mean surface energies within 21% of measurement; compounds' are untested."}, "notes": ["The surface stress is rough: in our test on one face of a metal, it went from 0.8 to 1.9 N/m with the mesh and the thickness.", "The cut breaks 24.8 Pt–In (2.84 Å) and 24.8 Pt–Pt (2.84 Å) bonds per nm², for the two new faces together.", "The slab's two sides differ, so its energy and stress are their means, and any pair of numbers is in the order of the terminations.", "The slab is bare and stoichiometric. A learned potential (PET-OMat) chose its cut and starting positions, from which r²SCAN relaxed it, with its middle held. A reconstruction may have been missed, and no other thickness was tried.", "The values leave out spin–orbit coupling."], "caution": "The crystal's structure or ground state is in some doubt; see the notes after the results.", "values": {"mean_surface_energy_J_per_m2": 1.7, "work_function_eV": [4.54, 5.45], "mean_tensile_surface_stress_averaged_over_directions_N_per_m": 2.1, "outer_atoms_move_out_from_slab_middle_A": [{"Pt": -0.14, "In": 0.09}, {"Pt": -0.1}]}, "structure": {"cell": {"a": 4.014}, "sites": [["Pt", "3c", 0, 0.5, 0.5], ["In", "1a", 0, 0, 0]], "relaxed_in": "r²SCAN", "starting_structure": "a measured one from the Crystallography Open Database", "slab": {"atoms": 16, "thickness_A": 16.1, "surface_cell": {"a": 4.01, "b": 4.01, "gamma": 90.0}}}, "ground_state": {"method": "r²SCAN", "program": "dft", "energy_above_hull_meV_per_atom": 0, "magnetic_order": "none"}, "notes_on_the_results": {"notes": ["The remaining notes are on the crystal's structure and ground state.", "Learned potentials relaxed some other structures of this formula and put them higher, and DFT didn't calculate them, so one may still be lower."]}, "run_times": {"this_property": ["The learned potential PET-OMat, first guess at the structure, which DFT may not use (4 atoms): 6 s on 4 vCPUs (AMD EPYC).", "The learned potential PET-OMat, screening and relaxations of candidate slabs, 3 runs (at most 112 atoms): from 21 s (1 face) to 82 s (8 faces) on 16 vCPUs, summing to 2.2 min.", "r²SCAN relaxation in a fixed cell, 5 runs (cell with vacuum, 4 steps): from 34 s (16 atoms, 81 k-points) to 7.3 min (48 atoms, 35 k-points) on 16 vCPUs (AMD EPYC), summing to 18 min.", "r²SCAN single point, 4 runs (cell with vacuum): from 24 s (28 atoms, 100 k-points) to 2.3 min (48 atoms, 70 k-points) on 16 vCPUs (AMD EPYC), summing to 6.5 min.", "r²SCAN single point, 5 runs: from 8 s (4 atoms, 3,332 k-points) to 1.9 min (8 atoms, 1,610 k-points) on 4 vCPUs (AMD EPYC), summing to 3.9 min.", "Together these used 7.4 vCPU-hours.", "These runs were for 5 cuts of its faces together."]}}